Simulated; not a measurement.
{"formula": "Ta2NiS4", "space_group": "P-3m1", "property": "altermagnetism and spin splitting", "method": {"name": "r²SCAN+rVV10", "program": "dft", "known_error": "Its classing of a given order agreed with a second analysis for all 137 antiferromagnets in our tests, so it is as sure as the calculated order and structure."}, "notes": ["The values leave out spin–orbit coupling.", "The remaining notes are on the crystal's structure and ground state.", "Without a U, r²SCAN+rVV10 can turn an insulating sulfide or selenide with moments into a metal, as r²SCAN did GaV₄S₈ in our tests, though most such metals had no gap in HSE06 either.", "r²SCAN+rVV10 can give a metal moments that are too large, or that the real one lacks, and can choose the wrong order."], "caution": "The crystal's structure or ground state is in some doubt; see the notes after the results.", "structure": {"cell": {"a": 3.336, "c": 11.994}, "sites": [["Ni", "1a", 0, 0, 0], ["Ta", "2c", 0, 0, 0.2477], ["S", "2d", "1/3", "2/3", 0.116], ["S", "2d", "1/3", "2/3", 0.3758]], "relaxed_in": "r²SCAN+rVV10", "starting_structure": "a calculated one from the Materials Project"}, "values": {"is_altermagnet": false, "largest_spin_moment_within_a_sphere_μB": 0.88}, "ground_state": {"method": "r²SCAN+rVV10", "program": "dft", "energy_above_hull_meV_per_atom": 66, "magnetic_order": "antiferromagnetic"}, "notes_on_the_results": {"notes": ["In the calculated order, spins are opposed in 1/3 of the Ni–Ni pairs at 3.34 Å. The real crystal's pattern can be another.", "It isn't an altermagnet, since a translation takes one spin's atoms to the other's, which makes the two spins' bands the same at every k-point. None of the orders that were searched is one.", "The remaining notes are on the crystal's structure and ground state.", "In its magnetic order, a distortion strains the crystal by up to 0.3% and shifts atoms by up to 0.06 Å, which is averaged out in the structure that is given."]}}